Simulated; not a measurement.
{"formula": "ZrMo2", "space_group": "Fd-3m", "property": "the elastic constants, and the bulk, shear and Young's moduli, in a hybrid", "method": {"name": "small strains in a hybrid, starting from the crystal as relaxed in r²SCAN0", "program": "dft", "run_in": "r²SCAN0", "in_general": "The crystal is strained slightly along each independent direction, in the hybrid that relaxed it and its own magnetic order. Each cell's atoms are relaxed on a coarse k-mesh, and r²SCAN's change of stress on a fine one corrects for that, except in a magnetic or correlated insulator, or where a strain nearly closes r²SCAN's gap. The moduli are Hill's means at 0 K. The DFT code relaxes the crystal and each strained cell's atoms, and gives the stresses. Our own scripts combine them and fit the constants."}, "caution": "Some of these results are doubtful; see the notes after them.", "values": {"bulk_modulus_in_GPa": 212, "shear_modulus_in_GPa": 69, "Young's_modulus_in_GPa": 186}, "structure": {"origin_choice": 2, "cell": {"a": 7.56}, "sites": [["Zr", "8a", 0.125, 0.125, 0.125], ["Mo", "16d", 0.5, 0.5, 0.5]], "relaxed_in": "r²SCAN0", "starting_structure": "a measured one from the Crystallography Open Database"}, "notes_on_the_results": {"notes": ["The DFT code strained the relaxed crystal in r²SCAN0. Its largest moment is 0.05 μB. Its stresses are corrected for a coarse k-mesh by runs of r²SCAN. r²SCAN has next to no gap there, so that correction is rough. With unscreened exchange a metal's shear constants may be further off.", "Elastic constants in GPa (atoms relaxed under strains of about 2%): C₁₁ = 284, C₁₂ = 176, C₄₄ = 80.6.", "A polycrystal, by Hill's mean: bulk modulus 212 GPa, shear modulus 68.8 GPa, Young's modulus 186 GPa, Poisson's ratio 0.35.", "With 216 k-points on the coarse mesh in place of 125, the bulk and shear moduli are 214 and 72.6 GPa, and single strains' stiffnesses move by up to 10%.", "Held at the hybrid's lattice and not its own, and with its atoms relaxed, r²SCAN gives a bulk modulus of 207 GPa and a shear modulus of 62.1 GPa."], "on_the_method": {"caveats": ["The DFT code strained the relaxed crystal in r²SCAN0. Its largest moment is 0.05 μB. Its stresses are corrected for a coarse k-mesh by runs of r²SCAN.", "r²SCAN has next to no gap there, so that correction is rough. With unscreened exchange a metal's shear constants may be further off.", "With 216 k-points on the coarse mesh in place of 125, the bulk and shear moduli are 214 and 72.6 GPa, and single strains' stiffnesses move by up to 10%."]}}, "run_times": {"this_calculation": ["r²SCAN relaxation in a fixed cell for the elastic constants, 6 runs (6 atoms, 13×13×13 k-mesh, spin-polarised): from 18 s (1 step) to 2.5 min (3 steps) on 16 vCPUs, summing to 7.8 min.", "r²SCAN0 relaxation in a fixed cell for the elastic constants, 6 runs (6 atoms, 5×5×5 k-mesh, spin-polarised): from 50 s (1 step) to 5.2 min (3 steps) on 16 vCPUs, summing to 15 min.", "r²SCAN single point for the elastic constants, 6 runs (6 atoms): from 5 s (5×5×5 k-mesh) to 42 s (13×13×13 k-mesh, spin-polarised) on 4 vCPUs (Intel Xeon), summing to 75 s.", "r²SCAN single point for the elastic constants, 2 runs (6 atoms, 13×13×13 k-mesh): 10 to 29 s each on 16 vCPUs (Intel Xeon).", "r²SCAN0 single point for the elastic constants, 2 runs (6 atoms, 6×6×6 k-mesh): 51 to 55 s each on 16 vCPUs (Intel Xeon).", "Together these used 6.8 vCPU-hours."]}}